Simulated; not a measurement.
{"formula": "KCu2InCl6", "space_group": "R-3", "property": "spin–orbit splittings at the band edges", "method": {"name": "r²SCAN with spin–orbit coupling", "program": "dft", "known_error": "In our tests on 11 semiconductors with no atom heavier than tellurium, r²SCAN's split-off energies were typically 5% under the measured ones (in Carrier and Wei, arXiv:cond-mat/0403409), while its gaps are usually too narrow, and its spin splittings have had only one test against measurement (Sakano et al., arXiv:1205.3005)."}, "notes": ["The bands, and so the gap, were made self-consistent with spin–orbit coupling, with no atom moved.", "The crystal has an inversion, which with time reversal keeps every level twofold, so no band's spins are split.", "Coordinates of k are in the reciprocal axes of the conventional cell.", "The remaining notes are on the crystal's structure and ground state.", "r²SCAN binds monovalent Cu in halides too weakly against divalent Cu and the metal, by 0.3 to 0.5 eV for each Cu atom in our tests against measurement. So it makes the real CuCl, CuBr and CuI unstable, and halides with less Cu too stable.", "r²SCAN+rVV10 puts Cu's and Ag's filled d levels too high, so such a compound's gap is typically 1 to 2 eV too narrow, and can close."], "values": {"r²SCAN_gap_without_the_coupling_eV": 1.64, "r²SCAN_gap_with_the_coupling_eV": 1.56, "valence_top_at": "zone-boundary point k = (0, 0, 1.5)", "conduction_bottom_at": "Γ", "valence_spin_splitting_meV": 0, "valence_spin_splitting_coefficient_α_eV_Å": 0, "conduction_spin_splitting_meV": 0, "conduction_spin_splitting_coefficient_α_eV_Å": 0}, "structure": {"cell": {"a": 6.711, "c": 19.661}, "sites": [["K", "3a", 0, 0, 0], ["Cu", "6c", 0, 0, 0.2312], ["In", "3b", 0, 0, 0.5], ["Cl", "18f", 0.0129, 0.3698, 0.0925]], "relaxed_in": "r²SCAN+rVV10", "starting_structure": "a calculated one from the Alexandria database"}, "ground_state": {"method": "r²SCAN+rVV10", "program": "dft", "energy_above_hull_meV_per_atom": 49, "magnetic_order": "none"}, "notes_on_the_results": {"notes": ["Without the coupling, neither edge is a threefold level that lies clear of the other bands, so no split-off energy is given."]}, "run_times": {"this_property": ["r²SCAN single point, 2 runs (10 atoms): 5 s (50 k-points) and 14 s (196 k-points) on 4 vCPUs (Intel Xeon).", "r²SCAN single point with band energies, 2 runs (10 atoms, 50 k-points): 7 s (bands at 6 k-points) and 9 s (bands at 40 k-points) on 4 vCPUs (Intel Xeon).", "r²SCAN+SOC single point with band energies (10 atoms, 50 k-points, with a search for the band edges over many further k-points): 5 s on 16 vCPUs (AMD EPYC).", "Together these used 3.7 vCPU-minutes."]}}